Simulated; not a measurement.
{"formula": "Li2CaUTe4", "space_group": "P2/m", "property": "plasma frequency and Fermi velocity", "method": {"name": "r²SCAN+rVV10", "program": "The DFT code and BoltzTraP2 26.3.1", "known_error": "In our tests on 28 metals, its plasma frequencies missed the measured ones by 13% in the median and were mostly too high, most of all in the magnets Fe and FeSn, at 1.7 and 2.6 times the measured."}, "notes": ["BoltzTraP2 interpolated the bands from 960 irreducible k-points. The sums over the Fermi surface are at 300 K, without spin–orbit coupling. The plasma frequency is Drude's, unscreened. All electrons are taken to have one mean free path λ, which isn't calculated. Correlations that make electrons heavier are left out.", "In reality an actinide's 5f bands are much changed by spin–orbit coupling and by correlation, which are left out, so these figures are only a rough guide wherever those bands reach the Fermi level.", "These are the figures of the magnetic order that is given, and can change much with that order.", "The remaining notes are on the crystal's structure and ground state.", "A partly filled 5f shell has several states in r²SCAN, and a calculation can end in one that is up to 0.1 eV per atom above the lowest, with another gap and another ranking of the magnetic orders. In our tests, r²SCAN's volumes for metals with moments on uranium ran from 4% too small to 7% too large.", "DFT can miss strong correlation in the 5f bands of uranium, so the real states at the Fermi level may be quite different.", "r²SCAN+rVV10 can give a metal moments that are too large, or that the real one lacks, and can choose the wrong order."], "caution": "Some of these results are doubtful; see the notes after them.", "values": {"plasma_frequency_eV": 1.26, "rms_fermi_velocity_1e5_m_per_s": 2.87, "resistivity_times_mean_free_path_1e-16_ohm_m2": 104, "lowest_plasma_frequency_eV": 0.08, "highest_plasma_frequency_eV": 2.03, "resistivity_times_mean_free_path_along_best_axis_1e-16_ohm_m2": 47.0, "resistivity_times_mean_free_path_along_worst_axis_1e-16_ohm_m2": null}, "structure": {"cell": {"a": 7.425, "b": 4.402, "c": 7.559, "beta": 109.7}, "sites": [["Li", "1a", 0, 0, 0], ["Li", "1f", 0, 0.5, 0.5], ["Ca", "1e", 0.5, 0.5, 0], ["U", "1g", 0.5, 0, 0.5], ["Te", "2m", 0.244, 0, 0.7383], ["Te", "2n", 0.2426, 0.5, 0.2544]], "relaxed_in": "r²SCAN+rVV10", "starting_structure": "a calculated one from the Alexandria database"}, "ground_state": {"method": "r²SCAN+rVV10", "program": "dft", "energy_above_hull_meV_per_atom": 44, "magnetic_order": "antiferromagnetic", "kind_of_order_is_decided_in_this_method": false}, "notes_on_the_results": {"notes": ["The plasma frequency is 2.03 eV along b, 0.80 along c and 0.08 normal to the bc plane, with a root mean square of 1.26. On their own k-mesh, these sums have 0.21 states per eV and atom at the Fermi level.", "The resistivity times λ is 47.0 × 10⁻¹⁶ Ω m² along b, 134 along c and 10000 normal to the bc plane, with a harmonic mean of 104. A product of over 999 isn't given as a value, since it is only rough, and the k-mesh's noise can make it far too low.", "A plasma frequency under 0.2 eV may be mostly the k-mesh's noise.", "In this method it has few carriers, whose number rests on a slight overlap of the bands, so these figures are only rough.", "The remaining notes are on the crystal's structure and ground state.", "The ground state's moments on uranium are the spins alone, without the orbital moments that spin–orbit coupling brings. The real moments on uranium, and their order, may be quite different, and in many such metals they vanish.", "The magnetic order is undecided, since the lowest states are too close to rank with confidence."]}, "run_times": {"this_property": ["r²SCAN+rVV10 single point with band energies, 8 runs (16 atoms, 216 k-points, spin-polarised): from 3.1 min (bands at 320 k-points) to 4.9 min (bands at 480 k-points) on 16 vCPUs (Intel Xeon), summing to 29 min.", "BoltzTraP2, band interpolation and Boltzmann transport, 4 runs (16 atoms, 6 bands): from 2 s (56 irreducible k-points) to 6 s (960 irreducible k-points) on 4 vCPUs (Intel Xeon), summing to 13 s.", "Together these used 7.9 vCPU-hours."]}}